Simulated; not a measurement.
{"formula": "Cs4K2CuSi2O8", "space_group": "P4_2/mnm", "property": "band gap", "method": {"name": "HSE06, without phonons or spin–orbit coupling", "program": "dft", "known_error": "In our tests on nine magnetic oxides of copper, HSE06's gap was always wider than the measured one, by 1.4 eV on average."}, "notes": ["The least direct gap is taken within one spin.", "HSE06's band edges were sought on its k-mesh, at points where the ground state's bands lie at or near their edges, and where its own levels pointed to a narrower gap. So a place that symmetry doesn't fix is usually taken from those bands, and is only rough.", "Excitations within a partly filled d shell can absorb light far below this gap.", "Coordinates of k are in the reciprocal axes of the conventional cell.", "The remaining notes are on the crystal's structure and ground state.", "r²SCAN can choose the wrong magnetic order, or give one to a crystal that really has none."], "caution": "The crystal's structure or ground state is in some doubt; see the notes after the results.", "values": {"band_gap_eV": 3.66, "gap_type": "between opposite spins", "valence_top_at": "M", "conduction_bottom_at": "A", "least_direct_gap_eV": 4.19, "least_direct_gap_at": "near k = (0, 0, 0.22)", "sizes_of_the_largest_moments_within_atomic_spheres_μB": {"Cu": 0.68}}, "structure": {"cell": {"a": 10.468, "c": 6.105}, "sites": [["Cs", "8i", 0.1382, 0.6143, 0], ["K", "4f", 0.3973, 0.3973, 0], ["Cu", "2a", 0, 0, 0], ["Si", "4f", 0.1756, 0.1756, 0], ["O", "8i", 0.1477, 0.3285, 0], ["O", "8j", 0.1015, 0.1015, 0.207]], "relaxed_in": "r²SCAN", "starting_structure": "a measured one from the Crystallography Open Database"}, "ground_state": {"method": "r²SCAN", "program": "dft", "energy_above_hull_meV_per_atom": 0, "band_gap_eV": 1.6, "magnetic_order": "ferromagnetic", "kind_of_order_is_decided_in_this_method": false}, "notes_on_the_results": {"notes": ["The valence top is in the majority spin, and the conduction bottom in the other.", "The remaining notes are on the crystal's structure and ground state.", "The magnetic order is undecided, since the lowest states are too close to rank with confidence.", "The gap depends on the order: in r²SCAN and on the same k-points, another state, with opposed spins and no net moment, has a gap that is 0.07 eV wider."]}, "run_times": {"this_property": ["HSE06 single point with band energies (34 atoms, 12 k-points, bands at 4 k-points, spin-polarised): 93 s on 32 vCPUs (AMD EPYC)."]}}